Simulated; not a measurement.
{"title": "A matched pair for the selective deposition of TiN: TiBr₄, with no inhibitor, on Cu(111) and on SiOCH", "precursor": "TiBr₄ [titanium tetrabromide]", "series": ["Selective deposition: each precursor, with no inhibitor, on two surfaces. The first is bare Cu(111), and the second is methylated amorphous SiO₂ (a model of SiOCH), with 2.8 Si–CH₃ and 1.4 OH per nm²"], "method": "Plane-wave PAW DFT, on periodic slabs. Learned potentials quenched any glass and proposed the poses and paths, and r²SCAN+rVV10 refined the lowest, so it gives the structures, bond lengths and charges. The other functionals' energies are single points on those structures, with hybrids only where the slab has a gap. A lower pose or path may exist, and only a few sorts of first reaction were searched.", "known_errors": "Such calculations failed our test of whether they predict a measured selectivity. A kinetic rule, which we fixed beforehand, turned their energies into a call of growth on one surface, on the other, or with no selectivity. It was right for 22 of 50 published cases (44%), where always saying “no selectivity” is right for 25. Of the 25 selective cases it got 6 and had 3 backwards, and it called 9 of the other 25 selective. Where all the functionals agreed it was right for 19 of 38. On 24 further cases it got 11, as does that same guess. This tests the slabs, the energies and that rule together, and says nothing of any one energy's accuracy. The simpler comparisons of rates that are given here weren't tested themselves, and neither they nor the methods' agreement should be read as a forecast of whether or where a film grows. Each surface is one small, ideal patch, which is taken to stay as it is. A rate is that of the most reactive site that was found, however scarce, so a face with few such sites can seem as reactive as one with many. Steps, grain boundaries, dirt, later reactions, the precursor's decomposition in the gas and the growth of nuclei are left out, so a ratio of first steps' rates isn't a film's selectivity. This method's transition states missed our check against measurements: r²SCAN+rVV10 put 18 of 19, mostly of small molecules on silicon and metals, lower against the gas than experiments do, and was off by 0.38 eV on average (76% of their mean size, or 3.7 decades in a rate at 250 °C), and rev-vdW-DF2 by 0.30 eV (59%). A second check judged r²SCAN+rVV10's mean errors by pass marks that we fixed beforehand. Its measurements are mostly of small molecules, and its desorptions mostly of weakly bound ones, near 200 K. The 55 free-energy barriers to desorption from metals were 22% off, mostly too high, which passes, but is no better than guessing one value for all (rev-vdW-DF2 was 30% off, mostly too low, and misses). Without Au and Ag r²SCAN+rVV10's error is 32%, which would miss. The 31 on bare oxides and graphite were 18% off, which passes (rev-vdW-DF2 was 29% off, and misses). The 20 prefactors of desorption were 1.5 decades off, mostly too high, which only just passes, but is no better than guessing one value for all. The 16 free-energy barriers to a first reaction on metals were 26% off, mostly too low, which misses (rev-vdW-DF2 was 26% off, mostly too low, and misses). The 14 free-energy barriers to a layer's decomposition on metals were 51% off, mostly too high, which misses, and is no better than guessing one value for all (rev-vdW-DF2 was 50% off, and misses). The worst was four times too high, in a perfect layer that left its fragments no free site, and 3 more layers gave no value. The 10 chances that a precursor reacts at a collision were 4.2 decades off, too high in 8, which misses, and is no better than guessing one value for all (rev-vdW-DF2 was 4.0 decades off, too high in 8, and misses). About half of those references are our estimates from the dose that saturates a face, whereas the calculation is for its best site. The 12 chances that H₂ or CH₄ reacts at a collision with a metal were 1.6 decades off, too high in 12, which passes (rev-vdW-DF2 was 1.0 decades off, too high in 10, and passes). The 43 full layers' densities were 27% off, which misses. On metals the outcome was right for 42 of 43 molecules that react on heating, and 18 of 27 that leave whole, which misses. Another 5 of its slowest cases hadn't ended. No rate was checked for a precursor of Mo, Ru or Hf, on a native oxide, or for any precursor on a layer. The SiOCH slab may not be in its lowest form. ", "definitions": "Energies are electronic ones, in eV, with no zero-point term. A binding energy, a top and a reaction energy count from the surface and the molecule apart, and are negative where they lie lower. A reaction's top is its highest saddle, or what stands in for one, and its products may lie higher still. Its barrier is that top above the whole molecule's bound state, as it's given. No barrier was searched between that state and the gas or a path's start, so the desorption barrier is taken as the binding's size. A reaction's values are those of the site where its path was followed, and its product may lie lower at another. A table of the fastest reaction's rates takes each method's own fastest at each temperature. A star marks what is bound to the surface, and ·H a molecule or ligand that has taken up a hydrogen.", "rates": {"about": "Rates are by transition-state theory, from each named method's energies on r²SCAN+rVV10's structures, with a value for each temperature. The spread is the range of the methods' logarithms. rev-vdW-DF2 and optB88-vdW are close kin, so their agreement shows little. Gases are ideal, with their translation, rigid rotation, symmetry number and spin. Calculated vibrations are r²SCAN+rVV10's harmonic ones, of the whole molecule and of the surface's light atoms that it engages. A small imaginary one counts as real, and any under 50 cm⁻¹ is raised to that. Every site is taken to cover 0.2 nm², to match the calculated one, to ignore its neighbours and to trap each molecule that strikes it while it's empty. Desorption follows from that by detailed balance. “At once” marks a constant over kT/h, about 10¹³ s⁻¹, where this theory fails and no spread is given. A reaction's rate is how fast an unreacted site is converted for good, if that were its only reaction. A product can fall back until its by-product leaves, or until a further step uses it up, which is assumed to take a second. Only the time that a site spends unreacted is counted, so a rate can exceed that step's. The rate includes the wait for a molecule, so it can't exceed the collisions, and methods that all reach that limit may still differ on the barrier. Tunnelling, other conformers and a weakly bound molecule's free gliding are left out, so the spread isn't the whole error. These are single steps on an ideal face, and not rates of growth.", "celsius": [250, 400, 550], "pressures_Pa": {"precursor": 10}}, "surfaces": {"Cu(111)": {"is": "bare Cu(111)", "work_function_eV": {"r²SCAN+rVV10": 4.93}}, "SiOCH": {"is": "methylated amorphous SiO₂ (a model of SiOCH), with 2.8 Si–CH₃ and 1.4 OH per nm²", "note": "This is one patch of 1.5 nm² of one glass, whose sites differ from each other and from other patches'. It has strained small rings, and hollows about 5 Å deep. Its methyls are all on top, where a real low-k film also has them inside, and often pores.", "slab's_band_edges_from_the_vacuum_eV": {"r²SCAN+rVV10": {"highest_filled": -7.73, "lowest_empty": -1.43}, "HSE06-D3(BJ)": {"highest_filled": -8.57, "lowest_empty": -1.24}}}}, "precursor_on_the_clean_surfaces": {"Cu(111)": {"cell": "0.88 nm², 64 atoms before the gas, 4×4 k-points and 510 eV", "whole_molecule": {"held_by": "1 bond between its Ti and the face's Cu and 6 bonds between its Br and the face's Cu", "shortest_distances_Å": {"its Ti to the face's Cu": 2.32, "its Br to the face's Cu": 2.55}, "its_most_stretched_bond": "Ti–Br, by 11%", "bader_charge_of_the_bound_molecule_e": -0.5, "binding_energy_eV": {"r²SCAN+rVV10": -1.97, "rev-vdW-DF2": -1.31, "optB88-vdW": -1.33, "spread": "0.66 eV (34%)"}, "vibrations": "calculated", "desorption": {"log10_prefactor_per_second_at_400_C": 16.6, "log10_rate_constant_per_second": {"r²SCAN+rVV10": [-1.0, 3.0, 5.4], "rev-vdW-DF2": [5.3, 7.8, 9.4], "optB88-vdW": [5.1, 7.7, 9.3], "spread": [6.3, 4.8, 4.0]}}}, "fastest_reaction_by_r²SCAN+rVV10_at_400_C": {"equation": "TiBr₄ → TiBr₃* + Br*", "doubts": ["Some of these results are doubtful; see the notes after them."], "sort": "scission of its Ti–Br bond", "lengths_at_its_top_Å": {"Ti–Br, parting": 3.02}, "bader_charge_of_the_gas's_atoms_at_its_end_e": -0.39, "barrier_eV": {"r²SCAN+rVV10": 0.13, "rev-vdW-DF2": 0.13, "optB88-vdW": 0.13, "spread": "0.00 eV (0%)"}, "top_eV": {"r²SCAN+rVV10": -1.84, "rev-vdW-DF2": -1.18, "optB88-vdW": -1.21, "spread": "0.66 eV (36%)"}, "reaction_energy_eV": {"r²SCAN+rVV10": -1.98, "rev-vdW-DF2": -1.34, "optB88-vdW": -1.38, "spread": "0.64 eV (32%)"}, "vibrations": "calculated", "log10_prefactor_per_second_at_400_C": 12.6, "notes_on_the_results": {"doubts": ["By r²SCAN+rVV10 at 400 °C its product mostly falls back, so its rate rests on the assumed further step, and would be higher if that is quicker, as when its parts move apart on the metal or one of them desorbs.", "A path with a saddle 0.15 eV lower was passed over, for its poorer product or its other stages."]}}, "log10_rate_of_the_fastest_reaction_per_site_per_second": {"r²SCAN+rVV10": [0.7, 0.6, -0.8], "rev-vdW-DF2": [-0.4, -3.0, -4.7], "optB88-vdW": [0.0, -2.7, -4.4], "spread": [1.1, 3.6, 3.9]}}, "SiOCH": {"cell": "1.45 nm², 109 atoms before the gas, 1×1 k-points and 540 eV", "whole_molecule": {"held_by": "1 bond between its Ti and the face's O and 1 hydrogen bond between its Br and the face's H", "shortest_distances_Å": {"its Ti to the face's O": 2.3, "its Br to the face's H": 2.41}, "its_most_stretched_bond": "Ti–Br, by 4%", "bader_charge_of_the_bound_molecule_e": 0.01, "binding_energy_eV": {"r²SCAN+rVV10": -0.57, "rev-vdW-DF2": -0.42, "optB88-vdW": -0.64, "HSE06-D3(BJ)": -0.76, "ωB97M-V": -0.63, "spread": "0.34 eV (60%)"}, "vibrations": "calculated", "desorption": {"log10_rate_constant_per_second": {"r²SCAN+rVV10": [13.0, "at once", "at once"], "rev-vdW-DF2": ["at once", "at once", "at once"], "optB88-vdW": [12.3, "at once", "at once"], "HSE06-D3(BJ)": [11.2, 12.6, "at once"], "ωB97M-V": [12.5, "at once", "at once"]}}}, "fastest_reaction_by_r²SCAN+rVV10_at_400_C": {"equation": "O–H* + TiBr₄ → O–TiBr₃* + HBr", "sort": "exchange of its Br with the face's O–H", "lengths_at_its_top_Å": {"O–H, parting": 1.28, "H–Br, forming": 1.62, "Ti–O, forming": 1.9}, "barrier_eV": {"r²SCAN+rVV10": 0.54, "rev-vdW-DF2": 0.45, "optB88-vdW": 0.49, "HSE06-D3(BJ)": 0.56, "ωB97M-V": 0.67, "spread": "0.22 eV (41%)"}, "top_eV": {"r²SCAN+rVV10": -0.03, "rev-vdW-DF2": 0.04, "optB88-vdW": -0.16, "HSE06-D3(BJ)": -0.2, "ωB97M-V": 0.05, "spread": "0.25 eV"}, "reaction_energy_with_the_by_product_in_the_gas_eV": {"r²SCAN+rVV10": -0.19, "rev-vdW-DF2": -0.17, "optB88-vdW": -0.3, "HSE06-D3(BJ)": -0.38, "ωB97M-V": -0.34, "spread": "0.21 eV (111%)"}, "the_same_with_the_product_settled_to_a_lower_form_which_the_rates_do_not_use_eV": {"r²SCAN+rVV10": -0.29, "rev-vdW-DF2": -0.27, "optB88-vdW": -0.43, "HSE06-D3(BJ)": -0.52, "ωB97M-V": -0.45, "spread": "0.25 eV (86%)"}, "desorption_barrier_of_the_by_product_eV": {"r²SCAN+rVV10": 0.31, "rev-vdW-DF2": 0.29, "optB88-vdW": 0.4, "HSE06-D3(BJ)": 0.39, "ωB97M-V": 0.33, "spread": "0.11 eV (35%)"}, "vibrations": "calculated", "log10_prefactor_per_second_at_400_C": 12.9}, "log10_rate_of_the_fastest_reaction_per_site_per_second": {"r²SCAN+rVV10": [0.1, 0.0, -0.1], "rev-vdW-DF2": [-0.5, -0.5, -0.5], "optB88-vdW": [1.4, 0.9, 0.7], "HSE06-D3(BJ)": [1.8, 1.2, 1.0], "ωB97M-V": [-0.6, -0.6, -0.6], "spread": [2.4, 1.8, 1.6]}}}, "comparison": {"about": "These are calculated steps on ideal slabs, and no forecast of whether or where a film grows, even where the methods agree. A rule that we built on such steps called 22 of 50 published cases of selective deposition rightly (44%), where always saying “no selectivity” gets 25. What follows comes from the same states as the rates above. The precursor's uptake is how often an empty site gains it for at least a second. Where the bound molecule stays that long, every collision is assumed to count, less any that a calculated saddle before that state turns back. Otherwise it's the collisions times the chance of its likeliest reaction that leaves its central atom there. It has a range where a product can fall back or carry that atom off, or where the whole molecule, if it ignored its neighbours, would fill most sites but leaves within a second, as the further step that uses that state up takes a second or no time. Where r²SCAN+rVV10 has a by-product leave within that second, its calculated exit is the further step, and gives no range.", "log10_of_the_precursor's_uptake_on_Cu(111)_over_that_on_SiOCH": {"r²SCAN+rVV10": [4.0, "1.8 to 4.1", "-0.7 to 4.1"], "rev-vdW-DF2": ["0.1 to 4.6", "-2.5 to 4.6", "-4.2 to 4.5"], "optB88-vdW": ["-1.3 to 2.7", "-3.6 to 3.1", "-5.1 to 3.3"], "spread": [5.3, 5.4, 4.4]}, "at_400_C": "By r²SCAN+rVV10, on Cu(111) the precursor is taken up by reacting (TiBr₄ → TiBr₃* + Br*), at about 10^2 s⁻¹, or at about 10^4 s⁻¹ if the whole molecule, which fills most sites but leaves within a second, is used up at once. On Cu(111) that uptake is an empty site's, but most sites hold the whole molecule, and so react at about 10^1 s⁻¹. On Cu(111) that reaction may have an easier way than the one that is given, so the rate may be too low. On SiOCH the precursor is taken up by reacting (O–H* + TiBr₄ → O–TiBr₃* + HBr), at about 10^0 s⁻¹. Its calculated uptake is at least tenfold faster on Cu(111) by r²SCAN+rVV10, but left undecided between the two by rev-vdW-DF2 and optB88-vdW."}, "run_times": {"about": "Measured hours of all the calculations that this pair draws on, most of which other records share. A card is a GPU.", "programs": ["dft", "dft", "PET-MAD-S 1.6.0", "simple-dftd3 1.7"], "r²SCAN+rVV10": {"core_hours": 98.72}, "rev-vdW-DF2": {"core_hours": 12.68}, "optB88-vdW": {"core_hours": 11.49}, "HSE06-D3(BJ)": {"core_hours": 11.23}, "ωB97M-V": {"core_hours": 19.98, "card_hours": 0.01}, "searches, and other runs": {"core_hours": 46.24, "card_hours": 0.04}}}